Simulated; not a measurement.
{"formula": "Ca5Ge3O11", "space_group": "P-1", "property": "point defect", "of": {"defect": "F on O's site", "site": ["O", "2i", 0.2924, 0.9941, 0.1025]}, "method": {"name": "HSE06 supercell at one k-point, with the atoms held where r²SCAN left them after a search in PBEsol, and corrected for its size", "program": "VASP 6.6.1, with our DFT code for the band gap and the permittivities, and pydefect 0.10.1 for the correction", "known_error": "Twenty donors' levels were 0.13 eV from measured ones on average, but the eight deeper than 0.1 eV were 0.3 off and the worst 1.2."}, "notes": ["Charges from +1 to −1 were calculated, in a supercell of 114 atoms whose images lie 10.9 Å apart. There, at one mean-value k-point, away from Γ, VASP relaxed twelve defect structures with PBEsol, and then, with r²SCAN, the best at each charge that the defect held. A relaxation stops, often at its first step in the second functional, once it is predicted to gain under 4 meV more in the first or 8 meV in the second, and that gain is counted. One that runs out of steps may have up to 50 meV left. The size correction (after Kumagai and Oba) uses a static permittivity of 8.8 to 12.8 by axis. Of three sites it is on the one that is lowest at a charge of +1, by 0.47 and 0.66 eV in PBEsol. Its other charges were started only there, and on another site its levels may differ. Of the eleven sites that O has, only three were calculated.", "Only the nearest neighbours are listed, so longer bonds may be left out.", "The remaining notes are on the crystal's structure and ground state.", "The gap in r²SCAN is typically 20 to 30% too narrow, by our tests."], "caution": "Some of these results are doubtful; see the notes after them.", "structure": {"cell": {"a": 6.96, "b": 6.981, "c": 11.019, "alpha": 85.45, "beta": 84.47, "gamma": 77.53}, "sites": [["Ca", "2i", 0.0032, 0.0325, 0.2431], ["Ca", "2i", 0.0747, 0.4506, 0.7536], ["Ca", "2i", 0.2887, 0.7009, 0.0044], ["Ca", "2i", 0.318, 0.6743, 0.4931], ["Ca", "2i", 0.4596, 0.0947, 0.7681], ["Ge", "2i", 0.1939, 0.1828, 0.4636], ["Ge", "2i", 0.2059, 0.2142, 0.0159], ["Ge", "2i", 0.4542, 0.4263, 0.2675], ["O", "2i", 0.0107, 0.6859, 0.8946], ["O", "2i", 0.0251, 0.7118, 0.6051], ["O", "2i", 0.1319, 0.1533, 0.8766], ["O", "2i", 0.1645, 0.1579, 0.621], ["O", "2i", 0.248, 0.5779, 0.2117], ["O", "2i", 0.2834, 0.9664, 0.3873], ["O", "2i", 0.2924, 0.9941, 0.1025], ["O", "2i", 0.3658, 0.3414, 0.4237], ["O", "2i", 0.3742, 0.3612, 0.9633], ["O", "2i", 0.3991, 0.7788, 0.7956], ["O", "2i", 0.4085, 0.4274, 0.6696]], "relaxed_in": "r²SCAN", "starting_structure": "a measured one from the Crystallography Open Database"}, "values": {"host_band_gap_eV": 5.19, "stable_charges": [1, -1], "transition_levels": [{"charges": "+1/-1", "above_valence_band_eV": 3.83, "below_conduction_band_eV": 1.36}]}, "ground_state": {"method": "r²SCAN", "program": "our DFT code", "energy_above_hull_meV_per_atom": 10, "magnetic_order": "none"}, "notes_on_the_results": {"notes": ["VASP then ran HSE06 on three of the defect's structures and on the perfect cell, with the atoms held. Those are the states that were stable in r²SCAN or might become so, and the hybrid hasn't tested any other charge. The valence-band top is the perfect cell's highest level, moved by r²SCAN's step from its k-point to the true top, and the gap of 5.2 eV is HSE06's by our DFT code.", "As the Fermi level rises through the gap, the defect's charge goes from +1 to −1. (+1/−1) lies 3.83 eV above the valence-band top and 1.36 eV below the conduction-band bottom. It takes more than one electron at once (negative U), and there the charge 0 lies 0.59 eV higher.", "Counting from the valence-band top, the study from r²SCAN's energies, in the same gap, has (+1/−1) at 3.72 eV.", "At a charge of +1, it has 1 Ge at 1.92 Å and 3 Ca at 2.46 to 2.58 Å, where O had 1 Ge at 1.76 Å and 3 Ca at 2.29 to 2.40 Å. At a charge of −1, it has 3 Ca at 2.26 to 2.29 Å, 1 Ge at 2.42 Å and 1 O at 2.75 Å, where O had 1 Ge at 1.76 Å and 3 Ca at 2.29 to 2.40 Å, and lies 0.7 Å off the site, and one O atom has moved 0.8 Å away from the defect's site.", "HSE06 often makes so wide a gap too narrow, by a few tenths of an eV or, in the widest, by over 2 eV, so levels may lie further from one edge or both than is given, and one just inside the true gap may be missed."]}, "run_times": {"this_property": ["Our DFT code, r²SCAN single point (38 atoms, 18 k-points): 9 s on 16 vCPUs (AMD EPYC).", "Our DFT code, HSE06 single point with band energies (38 atoms, 12 k-points, bands at 2 k-points): 4.3 min on 16 vCPUs (AMD EPYC).", "Our DFT code, r²SCAN single point with band energies (38 atoms, 48 k-points, bands at 4 k-points): 20 s on 16 vCPUs (AMD EPYC).", "Our DFT code, r²SCAN DFPT Γ-point phonons, permittivity and Born charges with their ground state (38 atoms, 18 k-points, further k-points of its own for the field's response): 2.5 min on 16 vCPUs (AMD EPYC).", "pydefect, finite-size charge corrections, 13 runs: 2 to 4 s each on 4 vCPUs, summing to 36 s.", "Its runs, timed or not, include those on the perfect crystal, and the semilocal search for the defect's structures."]}}